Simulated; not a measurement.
{"formula": "Rb2CrO4", "space_group": "Pnma", "property": "refractive index and optical absorption", "method": {"name": "r²SCAN by independent particles, moved to HSE06's gap, without excitons, local fields, phonons or spin–orbit coupling", "program": "dft", "known_error": "In our tests on 54 crystals with direct gaps over 1.2 eV, it missed the refractive index measured below the gap by 3% on average, while Abbe numbers were about a quarter too high, and absorption near the edge was often only half the measured."}, "notes": ["The chromate ion also absorbs light below this gap, by an excitation within the ion, so the gap is no edge of absorption. The onsets and the Abbe number are then too high, and the index too low.", "The onsets share the error of HSE06's gap. We have no test on chromates, and in our tests on 35 oxides of other early transition metals with wide gaps, HSE06 lay 1.0 eV above the measured edge of absorption on average.", "The remaining notes are on the crystal's structure and ground state.", "In a chromate or an alkali metal's vanadate, the gap in r²SCAN can be too wide, as four were by 15 to 23% in our tests."], "structure": {"cell": {"a": 8.007, "b": 6.042, "c": 10.714}, "sites": [["Rb", "4c", 0.0161, 0.25, 0.1964], ["Rb", "4c", 0.3327, 0.25, 0.9106], ["Cr", "4c", 0.2666, 0.25, 0.5786], ["O", "4c", 0.2053, 0.25, 0.4319], ["O", "4c", 0.471, 0.25, 0.5863], ["O", "8d", 0.1928, 0.0279, 0.6476]], "relaxed_in": "r²SCAN", "starting_structure": "a measured one from the Crystallography Open Database"}, "values": {"refractive_index_at_long_wavelengths": 1.81, "electronic_permittivity": 3.28, "refractive_index_at_589_nm": 1.86, "refractive_index_at_589_nm_by_polarisation": {"along a": 1.87, "along b": 1.86, "along c": 1.85}, "birefringence_at_long_wavelengths": 0.013, "birefringence_at_589_nm": 0.014, "abbe_number": 22, "onset_of_direct_absorption_at_1_per_μm_eV": 4.64, "onset_above_band_gap_eV": 0.04, "onset_of_direct_absorption_at_10_per_μm_eV": 4.69, "direct_absorption_at_589_nm_per_μm": 0, "efficiency_of_an_ideal_solar_cell_0.5_μm_thick_by_direct_absorption_percent": 0.0}, "measured": ["Measured: refractive index 1.71 (orthorhombic, at 589 nm)."], "ground_state": {"method": "r²SCAN", "program": "dft", "energy_above_hull_meV_per_atom": 0, "magnetic_order": "none"}, "notes_on_the_results": {"notes": ["Every transition is moved up by 1.18 eV, which makes the least direct gap 4.60 eV, as in HSE06. That is also its band gap.", "The transition across r²SCAN's least direct gap, at Γ, is forbidden or nearly so: its Kane energy 2|p|²/m is under 0.01 eV. The first transition at that point whose mean Kane energy is 1 eV or more lies 0.28 eV higher. But absorption is strong just above that gap, so the transition across the least direct gap doesn't describe the edge.", "The polarisations' onsets lie close together: their spread, from where one reaches 1 per μm to where all do, is 0.02 eV.", "Up to 12 eV, the mean ε₂, smoothed, has 7 peaks, of which the lowest in energy and the most prominent are 7.4 at 5.0 eV, 4.3 at 6.8 eV, 6.2 at 8.4 eV and 4.0 at 9.7 eV."]}, "run_times": {"this_property": ["HSE06 single point with band energies (28 atoms, 12 k-points, bands at 6 k-points): 36 s on 16 vCPUs (AMD EPYC).", "r²SCAN single point with independent-particle optics, 2 runs (28 atoms, 36 k-points): 46 s (1 k-point for the optics, 69 empty bands) and 14 min (122 empty bands) on 4 vCPUs (AMD EPYC).", "Together these used 68 vCPU-minutes."]}}